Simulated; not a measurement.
{"formula": "In7RhGeO8", "space_group": "F-43m", "property": "Pockels effect", "method": {"name": "r²SCAN perturbation theory for χ⁽²⁾, the Raman tensors, the Born charges and the vibrations at Γ, in a clamped cell at 0 K and at low optical frequency", "program": "The DFT code, with our own scripts for combining those by Veithen, Gonze and Ghosez's formula", "known_error": "In our tests on three crystals whose gaps in r²SCAN are under 1.5 eV, CdSe's r was 0.9 times the measured one, GaAs's 1.4 times, and CuCl's had the wrong sign."}, "notes": ["r is in Voigt's notation, with x, y and z along a, b and c. Symmetry gives the entries that aren't listed, and all change sign in the inverted crystal.", "Each largest value is over all polarisations of the light and directions of the field. The field's sense, which isn't given, is the one that makes r positive, and its parts' signs follow that.", "A field E changes the refractive index n by −n³rE/2.", "A direction in square brackets is a lattice vector's.", "The remaining notes are on the crystal's structure and ground state.", "The gap of an oxide of Zn, Cd, In or tetravalent Sn in r²SCAN is often half the real one."], "structure": {"cell": {"a": 10.143}, "sites": [["In", "4a", 0, 0, 0], ["In", "24g", 0.4994, 0.25, 0.25], ["Rh", "4c", 0.25, 0.25, 0.25], ["Ge", "4b", 0.5, 0.5, 0.5], ["O", "16e", 0.6012, 0.6012, 0.6012], ["O", "16e", 0.8796, 0.8796, 0.8796]], "relaxed_in": "r²SCAN", "starting_structure": "a guess, made by putting other elements into another crystal's structure, and relaxing or resizing it with learned potentials"}, "values": {"largest_r_pm_per_V": 5.94, "largest_n3r_pm_per_V": 104, "largest_n3r_over_the_permittivity_along_the_field_pm_per_V": 6.28, "of_the_largest_r": {"light_polarised": "along [111]", "field": "along [111]", "electrons_part_pm_per_V": 4.36, "ions_part_pm_per_V": 1.58, "clamped_permittivity_along_the_field": 16.5, "vibrations_that_give_most": [{"frequency_cm-1": 186, "part_pm_per_V": 0.78, "kinetic_energy": "47% on Ge, 30% on O and 23% on In"}, {"frequency_cm-1": 85, "part_pm_per_V": 0.6, "kinetic_energy": "88% on In"}, {"frequency_cm-1": 363, "part_pm_per_V": 0.27, "kinetic_energy": "77% on O and 17% on Ge"}]}, "r_pm_per_V": {"r41": -5.15}, "electrons_parts_pm_per_V": {"r41": -3.78}, "ions_parts_pm_per_V": {"r41": -1.37}, "refractive_index": 2.593}, "ground_state": {"method": "r²SCAN", "program": "dft", "energy_above_hull_meV_per_atom": 0, "magnetic_order": "none"}, "notes_on_the_results": {"notes": ["The electrons' response keeps r²SCAN's own gap, which is about 1.1 eV on its k-mesh, though a mesh can miss the band edges. The cell is clamped, as above its acoustic resonances, so the part that a piezoelectric strain adds is left out.", "The product n³r is largest for about the same light and field as r.", "The ratio of n³r to the clamped permittivity along the field is largest for about the same light and field as r."]}, "run_times": {"this_property": ["r²SCAN DFPT Raman tensors and χ⁽²⁾ with their ground state (17 atoms, 4×4×4 k-mesh, 6×6×6 k-mesh for the density and further k-points of its own for the field's response): 3.4 min on 16 vCPUs (AMD EPYC).", "r²SCAN DFPT Γ-point phonons, permittivity and Born charges with their ground state (17 atoms, 5×5×5 k-mesh, further k-points of its own for the field's response): 91 s on 16 vCPUs (AMD EPYC).", "Together these used 78 vCPU-minutes."]}}